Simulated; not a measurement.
{"formula": "Pr2Zn5Sn", "space_group": "Cmcm", "property": "orbital make-up of the electronic states", "method": {"name": "r²SCAN, with Löwdin's projections of the states", "program": "our DFT code", "known_error": "In our tests on 61 crystals, our DFT code and VASP agreed within 0.05 eV on a centre and 1 point on a share nine times in ten, but another choice of orbitals often changes a share by 10 to 60% of itself, and typically moves a centre by 0.1 eV, or by 0.3 for an early metal's d and 0.7 for a metal's p."}, "notes": ["Our DFT code projects the states on free atoms' orbitals, made orthogonal by Löwdin's method, and our own script averages over energy, so counts and shares are approximate.", "A shell's centre is the mean energy of the middle 80% of its filled states, over all its element's atoms, and its marks are the means around their 10% and 90% points. Its count includes its share of the bonds, so a formally empty shell has one too.", "In our tests against measurement (in arXiv:1505.05245 and arXiv:2007.11150), r²SCAN put the d states of Zn and Cd 1.6 to 3.2 eV too high.", "Energies are from the Fermi level, and states are counted down to −17 eV. A shell may have gaps between its marks, so its centre is a mean and needn't be a level. Weight in a distant band can pull a mark far out, and the centre too.", "Densities of states are of both spins, and are converged to about 5%, except beside narrow peaks and in dips. Those at the Fermi level are averaged over about 0.1 eV, so beside a steep edge they take in its tail.", "The rest of the states lies in shells that aren't named, such as most elements' outer s, or in no orbital, as between the atoms. Most metals' empty p shells aren't projected on, so their neighbours' counts and shares take in part of that weight.", "The d shell of Pr is wide enough to take in part of the neighbours' states, so its weight in the filled states and at the Fermi level can be too high.", "These states are calculated without spin–orbit coupling, which would split Sn 5p.", "The remaining notes are on the crystal's structure and ground state.", "Pr is calculated as trivalent, with its 4f electrons held in the core, so their moment and levels are left out. Its PAW file is pslibrary's, regenerated with an added f projector that was set by agreement with VASP.", "The ground state's values with spin–orbit coupling are our DFT code's without it, plus the changes that VASP finds in r²SCAN, since our DFT code can't add it with our PAW files that hold 4f electrons in the core."], "values": {"filled_shells": {"Pr 5d": {"electrons_per_atom": 2.7, "centre_eV": -1.96, "lower_mark_eV": -6.2, "upper_mark_eV": -0.3}, "Zn 3d": {"electrons_per_atom": 10.0, "centre_eV": -7.33, "lower_mark_eV": -7.8, "upper_mark_eV": -6.9}, "Sn 5s": {"electrons_per_atom": 1.5, "centre_eV": -7.54, "lower_mark_eV": -8.7, "upper_mark_eV": -3.9}, "Sn 5p": {"electrons_per_atom": 3.4, "centre_eV": -2.16, "lower_mark_eV": -4.9, "upper_mark_eV": -0.7}}, "states_at_the_fermi_level_per_eV_per_atom": 0.41, "mean_states_per_eV_per_atom_in_ranges_from_the_fermi_level": {"−1.5 to 0 eV": 0.54, "−0.3 to 0 eV": 0.43, "0 to 0.3 eV": 0.34, "0 to 1.5 eV": 0.31}, "shares_at_the_fermi_level_percent": {"Pr 5d": 54, "Sn 5p": 7, "Zn 3d": 1, "the rest": 38}, "states_at_the_fermi_level_per_eV_per_atom_of_its_element": {"Pr 5d": 0.9, "Zn 3d": 0.008, "Sn 5s": 0.008, "Sn 5p": 0.22}}, "structure": {"cell": {"a": 4.463, "b": 16.576, "c": 9.043}, "sites": [["Pr", "4a", 0, 0, 0], ["Pr", "4c", 0, 0.2059, 0.25], ["Zn", "4c", 0, 0.3952, 0.25], ["Zn", "8f", 0, 0.1851, 0.6093], ["Zn", "8f", 0, 0.3434, 0.5145], ["Sn", "4c", 0, 0.5555, 0.25]], "relaxed_in": "r²SCAN", "starting_structure": "a measured one from the Crystallography Open Database"}, "ground_state": {"method": "r²SCAN", "program": "our DFT code", "energy_above_hull_meV_per_atom": 0, "magnetic_order_without_4f_moments": "none"}, "notes_on_the_results": {"notes": ["Within 1.5 eV of the Fermi level the density of states, per eV and atom and averaged over about 0.1 eV, is highest (0.73) at −0.75 eV. It stays above half of that from −2.03 to +0.08 eV, which reaches beyond those 1.5 eV. Within 1.5 eV of the Fermi level it is lowest (0.22) at +0.70 eV."]}, "run_times": {"this_property": ["Our DFT code, r²SCAN single point with density of states (16 atoms, 256 k-points, 1,800-point k-mesh for the density of states): 1.9 min on 16 vCPUs (AMD EPYC)."]}}